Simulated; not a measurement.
{"formula": "Rb2PtF4", "space_group": "P4/mmm", "property": "effective masses", "method": {"name": "r²SCAN without spin–orbit coupling or phonons, as the bare bands' conductivity masses, averaged over each edge's carriers at 300 K", "program": "The DFT code and BoltzTraP2 26.3.1"}, "notes": ["A carrier's mass is the harmonic mean over directions.", "The distance to the next band is the least at one k-point, among the states within 0.1 eV of the edge.", "Spin–orbit coupling on its heavy atoms can change the masses markedly.", "Values are capped at 50 mₑ. A heavier mass is only rough, and the interpolation's noise can make it far too light.", "The remaining notes are on the crystal's structure and ground state.", "In our tests on compounds of Rh, Ir, Pd, Pt or Au with oxygen or a halogen, the gap in r²SCAN was typically 30 to 50% narrower than HSE06's, which may itself be too wide.", "With spin–orbit coupling a gap in r²SCAN is usually too narrow, so it needn't be nearer the real one than the gap without."], "caution": "Some of these results are doubtful; see the notes after them.", "values": {"electron_mass_mₑ": 3.2, "electron_masses_by_direction_mₑ": {"in the ab plane": 2.2, "along c": "over 50"}, "electron_density_of_states_mass_mₑ": 5.2, "effective_density_of_conduction_states_at_300_K_per_cm3": 3e+20, "conduction_bottom_at": "M", "distance_to_the_next_conduction_band_eV": 2.19, "hole_mass_mₑ": 1.2, "hole_masses_by_direction_mₑ": {"in the ab plane": "over 50", "along c": 0.4}, "hole_density_of_states_mass_mₑ": 9.1, "effective_density_of_valence_states_at_300_K_per_cm3": 6.8e+20, "valence_top_at": "R", "distance_to_the_next_valence_band_eV": 0.38}, "structure": {"cell": {"a": 6.255, "c": 3.741}, "sites": [["Rb", "2e", 0, 0.5, 0.5], ["Pt", "1a", 0, 0, 0], ["F", "4j", 0.2245, 0.2245, 0]], "relaxed_in": "r²SCAN", "starting_structure": "a calculated one from the Alexandria database"}, "ground_state": {"method": "r²SCAN", "program": "dft", "energy_above_hull_meV_per_atom": 44, "magnetic_order": "none"}, "notes_on_the_results": {"notes": ["Electrons, whose edge lies at M: 2.18 mₑ in the ab plane and 75 along c, with a harmonic mean of 3.22. Their density-of-states mass, with all bands and valleys, is 5.18 mₑ. At the edge's own wavevector, the next band lies 2.98 eV higher. Among the states within 0.1 eV of the edge, that vertical distance falls to about 2.19 eV.", "Holes, whose edge lies at R: 1600 mₑ in the ab plane and 0.40 along c, with a harmonic mean of 1.21. Their density-of-states mass, with all bands and valleys, is 9.07 mₑ. At the edge's own wavevector, the next band lies 0.50 eV lower. Among the states within 0.1 eV of the edge, that vertical distance falls to about 0.38 eV.", "HSE06 puts the valence top at A, so the holes' masses may differ from these.", "With spin–orbit coupling the valence top is at Z, so the holes' masses may differ from these."], "on_the_method": {"known_error": "We have no test on bands as narrow as its electrons', whose masses depend strongly on the functional, and whose real carriers often hop as small polarons."}}, "run_times": {"this_property": ["r²SCAN single point with band energies, 3 runs (7 atoms, 72 k-points): from 5 s (bands at 48 k-points) to 11 s (bands at 207 k-points) on 4 vCPUs (Intel Xeon), summing to 22 s.", "r²SCAN single point with band energies, 4 runs (7 atoms, 72 k-points): from 5 s (bands at 250 k-points) to 9 s (bands at 320 k-points) on 16 vCPUs, summing to 26 s.", "BoltzTraP2, band interpolation and Boltzmann transport (7 atoms, 4 bands, 715 irreducible k-points): 29 s on 4 vCPUs (Intel Xeon).", "Together these used 10 vCPU-minutes."]}}